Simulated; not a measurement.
{"formula": "Ca2Ni3ZnGe4", "space_group": "P-4m2", "property": "Bader charges", "method": {"name": "r²SCAN, with Bader's analysis of the density", "program": "our DFT code", "known_error": "In our tests on over 100 crystals, our DFT code's and VASP's mean charges of an element differed by 0.01 e in the median, and by about 0.3 e at most, in perchlorates, where our DFT code's match a calculation with all the electrons."}, "notes": ["Sites are numbered by element in the order of the structure's list, and are given only where an element's atoms differ by 0.05 e or more.", "A Bader charge is not an oxidation state: in a salt it's usually smaller, and in an alloy it also counts how the atoms share the space.", "Our own script averages the atoms' charges, and gives any maximum of the density on a bond between two like atoms of a non-metal or metalloid to those atoms.", "Electrons between the atoms, as in an electride, count as an atom's unless the density has a maximum there."], "structure": {"cell": {"a": 4.096, "c": 9.913}, "sites": [["Ca", "2g", 0, 0.5, 0.2531], ["Ni", "1a", 0, 0, 0], ["Ni", "2g", 0, 0.5, 0.621], ["Zn", "1b", 0.5, 0.5, 0], ["Ge", "1c", 0.5, 0.5, 0.5], ["Ge", "1d", 0, 0, 0.5], ["Ge", "2g", 0, 0.5, 0.8587]], "relaxed_in": "r²SCAN", "starting_structure": "a calculated one from the Alexandria database"}, "values": {"mean_charges_e": {"Ca": 1.39, "Ni": -0.44, "Zn": 0.1, "Ge": -0.39}, "charges_of_unlike_sites_e": {"Ni1": -0.29, "Ni2": -0.52, "Ge1": -0.15, "Ge2": -0.16, "Ge3": -0.62}, "mean_basin_volumes_Å3": {"Ca": 13.1, "Ni": 15.6, "Zn": 14.9, "Ge": 19.6}}, "ground_state": {"method": "r²SCAN", "program": "our DFT code", "energy_above_hull_meV_per_atom": 21, "magnetic_order": "none"}, "run_times": {"this_property": ["Our DFT code, r²SCAN single point with Bader charges (10 atoms, 576 k-points): 68 s on 4 vCPUs (AMD EPYC)."]}}